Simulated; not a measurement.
{"formula": "Cs3CaGe2Br9", "space_group": "P-3m1", "property": "electric field gradients and quadrupole couplings", "method": {"name": "r²SCAN+rVV10", "program": "dft", "known_error": "In our tests on 74 crystals, 83 quadrupole couplings of various elements lay typically 10% from the measured ones, and within 25% four times in five, though small ones can be far off."}, "notes": ["The gradients are for atoms at rest. Vzz is the tensor's principal value of largest size. A coupling is the size of eQVzz/h, for the isotope's tabulated quadrupole moment Q (Stone, IAEA, INDC(NDS)-0833, 2021). A site's number counts its element's sites in the structure's order.", "The remaining notes are on the crystal's structure and ground state.", "The gap of a halide in r²SCAN+rVV10 is typically 25 to 35% too narrow, by our tests."], "structure": {"cell": {"a": 7.865, "c": 9.633}, "sites": [["Cs", "1a", 0, 0, 0], ["Cs", "2d", "1/3", "2/3", 0.3324], ["Ca", "1b", 0, 0, 0.5], ["Ge", "2d", "1/3", "2/3", 0.8392], ["Br", "3e", 0.5, 0, 0], ["Br", "6i", 0.1694, 0.8306, 0.6703]], "relaxed_in": "r²SCAN+rVV10", "starting_structure": "a calculated one from the Alexandria database"}, "values": {"sites": {"Cs1": {"Vzz_1e21_V_per_m2": 0.009, "asymmetry": 0.0, "isotope": "133Cs", "quadrupole_coupling_size_MHz": 0.0008, "highest_NQR_line_MHz": 0.0002}, "Cs2": {"Vzz_1e21_V_per_m2": 0.0}, "Ca": {"Vzz_1e21_V_per_m2": -0.041, "asymmetry": 0.0, "isotope": "43Ca", "quadrupole_coupling_size_MHz": 0.04, "highest_NQR_line_MHz": 0.009}, "Ge": {"Vzz_1e21_V_per_m2": 0.145, "asymmetry": 0.0, "isotope": "73Ge", "quadrupole_coupling_size_MHz": 0.687, "highest_NQR_line_MHz": 0.115}, "Br1": {"Vzz_1e21_V_per_m2": 29.0, "asymmetry": 0.0, "Vzz_axis": "towards a neighbouring Ge", "isotope": "79Br", "quadrupole_coupling_size_MHz": 216, "highest_NQR_line_MHz": 108}, "Br2": {"Vzz_1e21_V_per_m2": 17.9, "asymmetry": 0.0, "Vzz_axis": "along its bonds to Ca and Ge", "isotope": "79Br", "quadrupole_coupling_size_MHz": 134, "highest_NQR_line_MHz": 66.8}}}, "ground_state": {"method": "r²SCAN+rVV10", "program": "dft", "energy_above_hull_meV_per_atom": 23, "magnetic_order": "none"}, "notes_on_the_results": {"notes": ["By Löwdin's projections, Br1's p orbital along the axis of Vzz holds 1.58 electrons, and the two across it 1.88 each on average; Br2's p orbital along the axis of Vzz holds 1.68 electrons, and the two across it 1.86 each on average. These counts move charge from anions to cations, so they compare only between sites with like neighbours, and to about 0.03 electron. In our tests such counts followed large changes of a gradient, but not always those of about 10%.", "At Cs2, Vzz is under 0.005 in size, and is counted as zero."]}, "run_times": {"this_property": ["r²SCAN+rVV10 single point with electric field gradients (15 atoms, 100 k-points): 48 s on 4 vCPUs (Intel Xeon).", "r²SCAN+rVV10 single point (15 atoms, 100 k-points): 75 s on 4 vCPUs (Intel Xeon).", "Together these used 8.2 vCPU-minutes."]}}